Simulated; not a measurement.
{"fragment": "SiHCl2", "formula": "SiHCl2", "covered_by": "F*, 18 in the cell, or 14.5 a nm²", "face": "tetragonal WSi₂(112)", "about": "Part of a network of reactions for the thermal atomic layer deposition of WSi2 on itself. The slab was cut from the crystal at rev-vdW-DF2's lattice (a = 3.226, c = 7.858 Å), and is 8.4 Å thick, with its lowest 57% of atoms held and Si outermost. In rev-vdW-DF2 it had the lowest surface energy of 19 endings of 9 low-index faces that aren't polar, each in its smallest cell, at chemical potentials midway between those of the film's equilibria with its two neighbouring solids. In rev-vdW-DF2's tests of this slab with Cl, CO and an adatom, a finer k-mesh than the energies' moved an energy of adsorption by up to 0.005 eV (0.3%), a wider cell (where the site was the same) by 0.04 eV (2.4%), and more held layers by 0.09 eV (5.5%), where the percentages are of those energies' mean size. Its outer atoms shift off their symmetric places, in patterns that lie within 0.02 eV a cell of one another. The film is taken to be this form of the crystal, though it may grow in another, or be amorphous.", "method": "Plane-wave PAW DFT in our DFT code. rev-vdW-DF2 made the structures and vibrations, from starts that learned potentials proposed, and r²SCAN+rVV10, optB88-vdW and RPBE are single points on those structures. optB88-vdW is close kin to rev-vdW-DF2, so their agreement shows little. RPBE has no dispersion, so it binds large fragments too weakly, to the slab and to each other. A star marks what is adsorbed. Energies are electronic, with no zero-point energy unless they say so. PET-MAD ran with D3 dispersion. The slab is W24Si60, with its lowest 48 atoms held, in a cell of 1.24 nm² by 25 Å, with a dipole correction. Its k-mesh is 2×2 shifted for structures and 3×3 for energies, which are extrapolated from a Gaussian smearing of 0.2 eV. Each energy had a search for lower electronic states. rev-vdW-DF2's also tested for a magnet, and the other methods have spin only where it found one. In a bond or a structure the slab's atoms are marked (s) and the layer's (l), and z is from the slab's highest atom under the layer alone. Atoms count as bonded within 1.22 times the sum of their covalent radii plus 0.1 Å, and hollows of different stacking aren't told apart. Wavenumbers are with the slab held still, so by the reduced mass the stretch of a bond to one of its atoms is too low, by up to about half where that atom is much the lighter. The layer is held still too, so the stretch of a heavy atom's bond to one of its light atoms can be several times too low. The layer's copies are spectators, and whatever the equation names is added to them. Every structure has that same count, which stay whole on the slab but are arranged anew, and its energy is taken against the layer alone, as its own search arranged it, which needn't be the lowest way. What is added can squeeze the spectators into the rest of a small cell, which can cost more than on a wide face at this coverage. Only a metal atom that is added, bare or in a complex, may bond to spectators, and not if one of its ligands is their like. Any other bond to one counts as another species, and so as another step. Whether such a layer would form, or last at a process's temperature, isn't tested here.", "the_layer_alone_in_rev-vdW-DF2": {"copies_by_their_bonds": {"F to 1 Si": 12, "F to 1 Si and 1 W": 4, "F to 2 Si": 2}, "it_rebuilds_the_face": "It moves atoms of the slab by up to about 1.5 Å."}, "known_errors": ["Against 9 binding energies of H, O and small molecules on Ru, Rh and Ir, derived from measurements, the mean absolute error was 0.33 eV (29% of the mean size) in rev-vdW-DF2, 0.49 (43%) in r²SCAN+rVV10, 0.33 (29%) in optB88-vdW and 0.29 (25%) in RPBE. In rev-vdW-DF2, all of them were too strong. RPBE's error is mostly that of NH₃ and two alkanes, which it binds too weakly or not at all. In rev-vdW-DF2, 7 differences between them of over 0.2 eV (0.61 on average) were 25% off, and 100% had the right sign. So rev-vdW-DF2 missed our pass mark (0.2 eV and 25%, with differences under 50% off and 85% right in sign). Trends between faces are barely tested. No measured case had a halogen, a precursor or a large ligand, or was on Mo or a compound.", "That check is of clean faces. Among spectators only two values were checked, water's binding among O on Ru and CO's barrier to burning among O on Rh (with 0.44 of a layer, against the measured 0.5), and the mean absolute error was 0.18 eV (20% of the mean size) in rev-vdW-DF2, 0.33 (37%) in r²SCAN+rVV10, 0.18 (21%) in optB88-vdW and 0.27 (30%) in RPBE. These are too few for a pass.", "A lower arrangement may exist. A fragment that is no step's reactant has seldom had such a start.", "Of 161 random states and tops on covered faces, a search twice as long from another seed found one lower by over 0.1 eV for 29 (18%), by 1.12 eV at most, and only a higher one for 25. It found one for 1 of the 2 that had none.", "In 14 random cases with no spin in the narrower cells, VASP's r²SCAN+rVV10 gave the saddles' heights over their two ends within 0.008 eV of this program's on average (1.0% of their mean size), and 0.04 eV at worst."], "search": "The learned potential PET-MAD relaxed 124 starts, and then 64 changes to the lowest. Some were set aside, as one of the slab's atoms left its site (26 starts); a spectator rose out of contact with the slab (20 starts); it broke up (5 starts); it bonded to a spectator (5 starts). Another learned potential relaxed the lowest again. DFT relaxed 4 of the proposed structures.", "reaction": "2 HCl(g) + SiH4(g) → SiHCl2* + 2.5 H2(g)", "its_energy_eV": {"covered": {"rev-vdW-DF2": -1.76, "r²SCAN+rVV10": -2.07, "optB88-vdW": -1.83, "RPBE": -0.39, "range": "1.68 eV, 111% of their mean size (0.31 eV without RPBE)", "signs": "agree"}, "clean": {"rev-vdW-DF2": -2.65, "r²SCAN+rVV10": -2.79, "optB88-vdW": -2.75, "RPBE": -1.94}}, "rise_from_the_clean_face_eV": {"rev-vdW-DF2": 0.89, "r²SCAN+rVV10": 0.72, "optB88-vdW": 0.92, "RPBE": 1.56, "range": "0.84 eV, 82% of their mean size (0.20 eV without RPBE)", "signs": "agree"}, "in_rev-vdW-DF2": {"bonded": "Si to 1 Si", "bonded_on_the_clean_face": "Si to 1 Si", "bonds_to_the_slab_Å": {"Si2–Si(s)": [2.42]}, "own_bonds_Å": {"Cl1–Si2": 2.08, "Si2–H3": 1.48, "Si2–Cl4": 2.05}, "bader_charge_e": 0.11, "bader_charges_e": {"Cl1": -0.7, "Si2": 2.1, "H3": -0.58, "Cl4": -0.71}, "work_function_eV": {"the_layer_alone": 6.47, "with_it": 6.3}, "wavenumbers_cm-1": "31 63 84 105 110 191 282 481 552 696 798 2227", "to_the_nearest_spectators_Å": ["Si2–F(l) 2.97", "Cl4–F(l) 3.01", "Cl1–F(l) 3.12"], "structure_Å": "Cl1 0.00 0.00 1.67; Si2 0.27 2.06 1.60; H3 1.52 2.37 2.33; Cl4 -1.23 3.00 2.64; Si(s) 0.31 2.54 -0.77; F(l) 3.04 2.33 0.56; F(l) -3.23 2.58 0.43; F(l) -2.42 0.05 -0.30"}, "doubts": ["Some of these results are doubtful; see the notes after them."], "notes_on_the_results": {"doubts": ["SiHCl2*, with the layer, moves an atom of the slab by about 1.49 Å, so it doesn't simply lie on the face as that was cut.", "In rev-vdW-DF2 1 of 5 starts of SiHCl2* on the clean face didn't stay as they were. The lowest of those became SiCl2* + H*, 0.32 eV below the given state, which may be short-lived."]}, "run_times": ["a search for a fragment's layers with the learned potential PET-MAD (113 atoms): 4,293 s on 16 vCPUs (AMD EPYC).", "anneals by molecular dynamics, and relaxations with a learned potential, and not DFT (102 atoms): 101 s on one shared H100.", "relaxations with a learned potential, and not DFT, 2 runs (102 to 106 atoms): 1 to 2 s each on one shared H100.", "rev-vdW-DF2 relaxation of a slab in our DFT code, 9 runs (102 to 106 atoms): 96 to 502 s each on 16 vCPUs (AMD EPYC, Intel Xeon).", "rev-vdW-DF2 single point on a slab in our DFT code, with a search for lower electronic states, 3 runs (102 to 106 atoms): 22 to 266 s each on 16 vCPUs (AMD EPYC).", "a search for a fragment's poses with the learned potential PET-MAD (88 atoms): 432 s on 16 vCPUs (AMD EPYC).", "a search for a fragment's poses among spectators with the learned potential PET-MAD (106 atoms): 802 s on 16 vCPUs (AMD EPYC).", "r²SCAN+rVV10 single point on a slab in our DFT code, with a search for lower electronic states, 2 runs (102 to 106 atoms): 190 to 228 s each on 16 vCPUs (AMD EPYC).", "optB88-vdW single point on a slab in our DFT code, with a search for lower electronic states, 2 runs (102 to 106 atoms): 65 to 99 s each on 16 vCPUs (AMD EPYC, Intel Xeon).", "RPBE single point on a slab in our DFT code, with a search for lower electronic states, 2 runs (102 to 106 atoms): 36 to 87 s each on 16 vCPUs (Intel Xeon).", "rev-vdW-DF2 force constants of an adsorbate by finite differences in our DFT code (106 atoms): 871 s on 16 vCPUs (Intel Xeon)."]}